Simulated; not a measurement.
{"formula": "Ag4TeSe", "space_group": "Amm2", "property": "plasma frequency and Fermi velocity", "method": {"name": "r²SCAN", "program": "The DFT code and BoltzTraP2 26.3.1", "known_error": "In our tests on 28 metals, its plasma frequencies missed the measured ones by 13% in the median and were mostly too high, most of all in the magnets Fe and FeSn, at 1.7 and 2.6 times the measured."}, "notes": ["The remaining notes are on the crystal's structure and ground state.", "r²SCAN puts Cu's and Ag's filled d levels too high, so such a compound's gap is typically 0.6 to 1.1 eV too narrow, and can close."], "caution": "Some of these results are doubtful; see the notes after them.", "values": {"plasma_frequency_eV": null, "rms_fermi_velocity_1e5_m_per_s": null, "resistivity_times_mean_free_path_1e-16_ohm_m2": null}, "structure": {"cell": {"a": 6.393, "b": 7.078, "c": 6.038}, "sites": [["Ag", "8f", 0.2612, 0.203, 0], ["Te", "2a", 0, 0, 0.3093], ["Se", "2b", 0.5, 0, 0.7032]], "relaxed_in": "r²SCAN", "starting_structure": "a calculated one from the Alexandria database"}, "ground_state": {"method": "r²SCAN", "program": "dft", "energy_above_hull_meV_per_atom": 30, "magnetic_order": "none"}, "notes_on_the_results": {"notes": ["BoltzTraP2 interpolated the bands from 12584 irreducible k-points. The sums over the Fermi surface are at 300 K, without spin–orbit coupling. The plasma frequency is Drude's, unscreened. All electrons are taken to have one mean free path λ, which isn't calculated. Correlations that make electrons heavier are left out. The figures below failed a check, so they are only a guide, and aren't given as values.", "The plasma frequency is 0.36 eV along a, 0.33 along c and 0.23 along b, with a root mean square of 0.31. The root-mean-square velocity is 2.92 × 10⁵ m/s. On their own k-mesh, these sums have 0.010 states per eV and atom at the Fermi level.", "The resistivity times λ is 1300 × 10⁻¹⁶ Ω m² along a, 1500 along c and 2800 along b, with a harmonic mean of 1700. A product of over 999 isn't given as a value, since it is only rough, and the k-mesh's noise can make it far too low.", "With under 0.02 states per eV and atom at the Fermi level the sums are unsure, since the k-meshes may miss or misjudge such small pockets of carriers."]}, "run_times": {"this_property": ["r²SCAN single point with band energies (6 atoms, 360 k-points, bands at 103 k-points): 24 s on 4 vCPUs (AMD EPYC).", "r²SCAN single point with band energies, 22 runs (6 atoms, 360 k-points): from 11 s (bands at 260 k-points) to 37 s (bands at 1,399 k-points) on 16 vCPUs, summing to 9.5 min.", "BoltzTraP2, band interpolation and Boltzmann transport, 4 runs (6 atoms, 3 bands): from 2 s (103 irreducible k-points) to 14 s (1,728 irreducible k-points) on 4 vCPUs (AMD EPYC), summing to 22 s.", "BoltzTraP2, band interpolation and Boltzmann transport, 2 runs (6 atoms, 3 bands): 90 s (4,624 irreducible k-points) and 10 min (12,584 irreducible k-points) on 32 vCPUs.", "Together these used 8.9 vCPU-hours."]}}